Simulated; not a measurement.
{"formula": "C7H4FeN2O6", "space_group": "Pna2_1", "property": "Bader charges", "method": {"name": "r²SCAN+rVV10, with Bader's analysis of the density", "program": "our DFT code", "known_error": "In our tests on over 100 crystals, our DFT code's and VASP's mean charges of an element differed by 0.01 e in the median, and by about 0.3 e at most, in perchlorates, where our DFT code's match a calculation with all the electrons."}, "notes": ["Sites are numbered by element in the order of the structure's list, and are given only where an element's atoms differ by 0.05 e or more.", "A Bader charge is not an oxidation state: in a salt it's usually smaller, and in an alloy it also counts how the atoms share the space.", "Our own script averages the atoms' charges, and gives any maximum of the density on a bond between two like atoms of a non-metal or metalloid to those atoms.", "The remaining notes are on the crystal's structure and ground state.", "Without a U, the gap in r²SCAN+rVV10 of a compound with moments on an open d shell can be several times too narrow.", "r²SCAN+rVV10 can choose the wrong magnetic order, or give one to a crystal that really has none."], "caution": "Some of these results are doubtful; see the notes after them.", "values": {"mean_charges_e": null}, "structure": {"cell": {"a": 8.958, "b": 8.493, "c": 11.486}, "sites": [["Fe", "4a", 0.109, 0.0718, 0.0016], ["C", "4a", 0.014, 0.6487, 0.2017], ["C", "4a", 0.0067, 0.8017, 0.1622], ["C", "4a", 0.106, 0.5435, 0.142], ["C", "4a", 0.1307, 0.7392, 0.5656], ["C", "4a", 0.1792, 0.8086, 0.4473], ["C", "4a", 0.1679, 0.7364, 0.015], ["C", "4a", 0.2514, 0.2945, 0.4119], ["O", "4a", -0.0199, 0.1963, 0.1136], ["O", "4a", 0.0923, 0.9092, 0.4029], ["O", "4a", 0.1638, 0.2032, 0.3519], ["O", "4a", 0.204, 0.6259, 0.6044], ["O", "4a", 0.2007, 0.2602, 0.9055], ["O", "4a", 0.267, 0.4347, 0.3839], ["N", "4a", 0.0845, 0.8485, 0.0678], ["N", "4a", 0.1822, 0.5875, 0.0479], ["H", "4a", 0.0605, 0.1095, 0.7051], ["H", "4a", 0.0501, 0.3871, 0.7769], ["H", "4a", 0.117, 0.4222, 0.1701], ["H", "4a", 0.1596, 0.0921, 0.3795]], "relaxed_in": "r²SCAN+rVV10", "starting_structure": "a measured one from the Crystallography Open Database"}, "ground_state": {"method": "r²SCAN+rVV10", "program": "our DFT code", "energy_above_hull_meV_per_atom": 198, "magnetic_order": "antiferromagnetic"}, "notes_on_the_results": {"notes": ["A run for this analysis departs from the ground state's: the energy differs by over 25 meV per atom and a moment differs by 1.68 μB. So one of the two isn't converged, or they are in different states. For that reason its figures, which follow, don't count as the crystal's values.", "Bader charges, in e, as each element's mean: Fe +1.45, C +1.05, O −1.22, N −1.29 and H +0.27.", "Where an element's atoms differ, their charges by site are: C1 +0.02, C2 +0.51, C3 +0.58, C4 +1.74, C5 +1.74, C6 +1.13, C7 +1.66, O1 −1.22, O2 −1.27, O3 −1.20, O4 −1.23, O5 −1.23, O6 −1.20, H1 +0.14, H2 +0.14, H3 +0.14 and H4 +0.67.", "The atoms' regions have mean volumes, in Å³, of: Fe 9.7, C 7.7, O 16.5, N 14.3 and H 4.8. They leave out 4% of the cell, where the density is under 0.001 electrons per bohr³.", "The remaining notes are on the crystal's structure and ground state.", "Its volume ends 7% smaller and its cell's b ends 7% shorter than in the measured structure from which it began. The calculation leaves out thermal and zero-point expansion."]}, "run_times": {"this_property": ["Our DFT code, r²SCAN+rVV10 single point with Bader charges (80 atoms, 54 k-points, spin-polarised): 29 min on 16 vCPUs (AMD EPYC)."]}}